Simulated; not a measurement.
{"film": "amorphous Hf₂Si₂O₅N₂", "guest": "Pt", "charge": "0", "method": "Plane-wave PAW DFT in our DFT code, at Γ, in fixed periodic cells with one added atom of the guest. Many starts were proposed by a learned potential, and r²SCAN found every structure here, with a cutoff of 330 eV, coarse grids and a held total spin. Energies are single points at those structures, with a free spin and the program's search for lower electronic states, in r²SCAN, r²SCAN+rVV10 and PBEsol at 570 eV, and in HSE06 and DD-PBE0 at 510 eV. (The cutoffs are smooth, and the program's warnings quote their upper ends, 10% higher.) Another method may prefer another site, spin or path than r²SCAN's. DD-PBE0 is PBE0 with 1/ε∞ of exact exchange, here 0.27. A full shell with a wide gap was tested for a magnetic state only in r²SCAN. There is no spin–orbit coupling, and no thermal or zero-point term. A cell's highest filled and lowest empty Kohn–Sham levels are given where they lie at the guest, shifted for its images, which can put them outside the gap.", "cells": "The film is modelled by 6 periodic cells, with no surface, which were chosen from 12 for a low energy, a wide gap and few dangling bonds. First the learned potential PET-MAD-S 1.6 quenched them from the melt at a median rate of about 70 K/ps, with springs to keep hot anions from pairing. r²SCAN, in an earlier build of our DFT code, then aged each by keeping whichever of over 100 local disturbances lowered it, and r²SCAN+rVV10 relaxed it to zero stress. This record uses 2 of them.", "check_against_measurements": "This film and charge haven't been checked. In the method's main check, which it missed, singly charged ions' barriers in SiO₂ and As₂Se₃ were about a quarter too low. Six looser comparisons were from 56% too low to 31% too high, and four disputed or doubtful measurements were missed by factors of 2 to 9.", "known_errors": "Cells' barriers scatter by a median 21% of their mean. A missed chain leaves a barrier too high, and a missed site too low. Searched twice as hard from another seed, 11 barriers under 2.8 eV moved by a mean of 7% (37% at worst). Higher ones are usually too high: 11 moved by a mean of 12% (39% at worst), mostly downwards. The RPA, at r²SCAN's structures, differed from 113 full shells' barriers by a mean of 4%, and VASP's r²SCAN from 14 barriers by 1%. In cells four times as large, 9 barriers at charge +1 moved by a mean of 1.4%, and 3 other saddles weren't found again. Real films have rarer and deeper traps, and other defects, than a few small cells do.", "film_alone": {"atoms_in_a_cell": {"Hf": 20, "N": 20, "O": 50, "Si": 20}, "density_g_per_cm3": 6.31, "r²SCAN_permittivity_at_Γ_as_a_median_of_three_cells": {"static": 11.9, "optical": 3.76}, "gap_at_Γ_eV": {"r²SCAN": 3.48, "r²SCAN+rVV10": 3.44, "PBEsol": 3.03, "HSE06": 4.38, "DD-PBE0": 5.3}}, "definitions": "A cell's barrier is the highest top on the lowest chain of hops found that takes the guest from its lowest site to a site at least 10 Å away, and counts from the lowest site. The search, in r²SCAN, pulled the guest from the low sites in many directions, ran elastic bands between some of them, converged the saddles that mattered, and relaxed to both sides of each. The other methods were run only at the first site and r²SCAN's one or two highest tops, so they can miss their own highest. It's that atom's own barrier, with no field and no other defect. The charge is the whole cell's, and the barrier has no correction for its images. The film's strain energy is that of its atoms as they stand, with the guest taken away, over the untouched film. Its lasting change compares the last site with the first, each emptied and relaxed. Two of the film's atoms count as bonded up to 0.33 Å over their covalent radii's sum, unless both are Si, Ge, B or P and they share two or more N, O or C neighbours. A bond is listed as broken or made only if their distance also changes by over 0.5 Å, and a metal's contacts with metals, Si or Ge aren't listed.", "this_charge's_mean_energy_over_the_stablest_at_mid-gap_eV": {"r²SCAN": 0.0, "HSE06": 0.0}, "mean_barrier_eV": {"r²SCAN": 2.99, "r²SCAN+rVV10": 2.99, "PBEsol": 2.83, "HSE06": 3.07, "DD-PBE0": 3.1}, "methods_spread_percent_of_r²SCAN's": 9, "methods_agree_on_the_cells'_order": true, "rates": {"about": "log₁₀ of the rate a second of such a move, from each method's mean barrier, with an assumed prefactor of 10¹³ a second, no field, and the film and the charge unchanged. An error of 0.2 eV is 1.5 powers of ten at 400 °C.", "100 °C": {"r²SCAN": -27.4, "r²SCAN+rVV10": -27.4, "PBEsol": -25.2, "HSE06": -28.5, "DD-PBE0": -28.9, "r²SCAN's_slowest_and_fastest_cells": [-32.8, -22.0]}, "400 °C": {"r²SCAN": -9.4, "r²SCAN+rVV10": -9.4, "PBEsol": -8.2, "HSE06": -10.0, "DD-PBE0": -10.2, "r²SCAN's_slowest_and_fastest_cells": [-12.4, -6.4]}}, "by_cell": {"cell 1": {"search": "11 paths that a learned potential proposed, 356 pulls (32 of them drawing together atoms of the film that had lost a bond) and 13 bands met 163 sites and 43 converged saddles, in 11,512 force calls, of which the last 7,259 gained little or nothing.", "barrier_eV": {"r²SCAN": 3.39, "r²SCAN+rVV10": 3.34, "PBEsol": 3.1, "HSE06": 3.5, "DD-PBE0": 3.55}, "r²SCAN": {"lowest_site": {"film's_bonds_changed": {"broken": {"Hf–N": 2, "Hf–O": 1, "Si–N": 1, "Si–O": 2}, "made": {"Hf–O": 3, "Hf–N": 1, "Si–N": 1, "Si–O": 1}}, "neighbours_Å": "N 2.01, O 2.06, Si 2.21", "guest's_Bader_charge_e": -0.25, "cell's_moment_μB": 0, "highest_filled_level": {"over_the_film's_valence_edge_eV": 0.91, "share_on_the_guest": 0.53}, "film's_strain_energy_eV": 2.6, "atoms_within_3.6_Å_of_the_guest_xyz": "N -1.00 -1.27 -1.19; O 1.38 1.08 1.09; Si 0.01 -1.28 1.81; O 2.25 -1.57 0.12; Si -0.28 -1.16 -2.69; O -1.44 -0.88 2.57; Hf 0.40 2.69 1.59; O -0.32 0.41 -3.12; O -1.18 2.94 0.45; Hf 3.09 -0.04 1.06; N 1.34 -0.84 2.90; N -0.22 -2.92 1.72"}, "highest_top": {"distance_from_the_lowest_site_Å": 7.6, "film's_bonds_changed_since_then": {"broken": {"Hf–O": 2, "Hf–N": 1, "Si–N": 1, "Si–O": 1}, "made": {"Hf–N": 2, "Hf–O": 1, "Si–N": 1, "Si–O": 2}}, "neighbours_Å": "O 2.13, O 2.20, Si 2.36", "guest's_Bader_charge_e": -0.12, "cell's_moment_μB": 0, "highest_filled_level": {"over_the_film's_valence_edge_eV": 0.92, "share_on_the_guest": 0.61}, "film's_strain_energy_eV": 1.88, "atoms_within_3.6_Å_of_the_guest_xyz": "O 1.03 -0.04 1.87; O -1.72 -0.24 -1.35; Si 0.27 2.20 -0.81; O -1.80 -1.69 0.89; O 0.90 1.32 -2.09; O 0.09 2.57 0.82; Si -1.90 -1.81 -0.80; O 0.96 -2.54 0.44; Hf 0.06 -1.79 2.25; N -0.68 -2.60 -1.66; O -1.51 -0.41 2.83; N -1.22 2.64 -1.53; Si 2.61 0.43 1.96; Si -2.86 -0.48 1.76; Hf -2.98 1.45 -1.20"}, "hops": [{"top_eV": 2.34, "neighbours_at_the_top_Å": "O 2.05, Si 2.13, N 2.15", "next_site_eV": 1.66, "neighbours_there_Å": "O 1.99, O 2.02, Si 2.19, O 2.38", "guest_moves_Å": 1.6, "film's_largest_move_Å": 1.6, "lesser_sites_passed": 1}, {"top_eV": 2.69, "neighbours_at_the_top_Å": "O 2.06, Si 2.20, N 2.23, O 2.28, O 2.36", "next_site_eV": 0.64, "neighbours_there_Å": "N 2.03, N 2.06, Si 2.23, O 2.60, O 2.61", "guest_moves_Å": 2.2, "film's_largest_move_Å": 1.4, "lesser_sites_passed": 2}, {"top_eV": 2.28, "neighbours_at_the_top_Å": "N 2.12, O 2.15, N 2.35, Hf 2.62, Hf 2.72", "next_site_eV": 0.95, "neighbours_there_Å": "O 2.00, N 2.10, Hf 2.67, Hf 3.15", "guest_moves_Å": 3.8, "film's_largest_move_Å": 1.1, "lesser_sites_passed": 3}, {"top_eV": 3.39, "neighbours_at_the_top_Å": "O 2.13, O 2.20, Si 2.36", "next_site_eV": 2.35, "neighbours_there_Å": "O 2.00, O 2.05, O 2.52, Hf 3.00", "guest_moves_Å": 2.9, "film's_largest_move_Å": 1.0, "lesser_sites_passed": 3}, {"top_eV": 3.28, "neighbours_at_the_top_Å": "O 2.06, O 2.40, Si 2.53, O 2.58, Hf 2.83, Hf 2.90", "next_site_eV": 1.36, "neighbours_there_Å": "O 2.04, O 2.04, Hf 2.62, Hf 3.03", "guest_moves_Å": 1.8, "film's_largest_move_Å": 0.5}, {"top_eV": 3.33, "neighbours_at_the_top_Å": "O 2.36, N 2.47, Hf 2.50, O 2.58, Si 2.62", "next_site_eV": 1.41, "neighbours_there_Å": "N 2.04, N 2.12, Hf 2.64", "guest_moves_Å": 3.3, "film's_largest_move_Å": 0.4, "lesser_sites_passed": 1}], "film's_bonds_changed_at_the_end": {"broken": {"Hf–N": 1, "Hf–O": 1, "Si–N": 1, "Si–O": 1}, "made": {"Hf–N": 2, "Hf–O": 1, "Si–N": 1, "Si–O": 2}}, "lasting_change_in_the_film_eV": -0.64}}, "cell 2": {"search": "7 paths that a learned potential proposed, 546 pulls (15 of them drawing together atoms of the film that had lost a bond) and 22 bands met 180 sites and 40 converged saddles, in 16,186 force calls, of which the last 3,857 gained little or nothing. It had gone on from a lower site that was found after it first ended.", "barrier_eV": {"r²SCAN": 2.59, "r²SCAN+rVV10": 2.63, "PBEsol": 2.56, "HSE06": 2.63, "DD-PBE0": 2.65}, "r²SCAN": {"lowest_site": {"film's_bonds_changed": {"broken": {"Hf–O": 1, "Si–O": 1}, "made": {"Hf–O": 2, "Si–O": 1}}, "neighbours_Å": "N 2.01, O 2.12, Hf 2.79, Hf 2.90", "guest's_Bader_charge_e": -0.14, "cell's_moment_μB": 0, "highest_filled_level": {"over_the_film's_valence_edge_eV": 0.5, "share_on_the_guest": 0.62}, "film's_strain_energy_eV": 1.13, "atoms_within_3.6_Å_of_the_guest_xyz": "N -1.50 -1.32 -0.28; O 1.39 1.59 0.18; O -0.86 2.43 -0.65; Hf -1.27 -1.34 2.09; O 2.80 -0.61 0.10; Hf 1.74 -1.94 1.28; Si -2.88 -0.34 -0.23; Si 2.74 0.94 -0.44; O -2.70 0.30 1.27; O 0.60 -0.98 2.78; O 0.86 -0.85 -2.90; O 1.47 -2.73 -0.76; Hf -0.56 -3.06 -0.75; Hf 0.05 3.01 1.10; O 0.07 -3.15 1.28; O -2.95 0.99 -1.48; O -0.56 2.08 2.74"}, "highest_top": {"distance_from_the_lowest_site_Å": 10.0, "film's_bonds_changed_since_then": {"broken": {"Hf–N": 2, "Hf–O": 4, "Si–O": 1}, "made": {"Hf–N": 2, "Hf–O": 4, "Si–O": 1}}, "neighbours_Å": "O 2.05, O 2.26, O 2.52, Hf 2.58, Hf 2.62", "guest's_Bader_charge_e": -0.05, "cell's_moment_μB": 0, "highest_filled_level": {"over_the_film's_valence_edge_eV": 0.62, "share_on_the_guest": 0.63}, "film's_strain_energy_eV": 2.14, "atoms_within_3.6_Å_of_the_guest_xyz": "O -0.45 -0.37 -1.96; O -0.24 -0.99 2.02; O 1.28 1.18 1.83; Hf 2.25 -1.19 -0.44; Hf -1.58 1.37 -1.59; O 1.04 -2.63 0.32; Si -0.15 -2.50 1.40; N -2.83 0.18 -0.46; O -0.85 2.83 0.45; O 2.86 0.58 -1.41; Si 0.27 -1.59 -2.85; Hf -0.51 0.60 3.20; O -1.60 -2.79 0.82; O -0.01 2.44 -2.40; O -2.37 1.39 2.14; O 1.75 -1.99 -2.31; O 3.03 -0.95 1.56"}, "hops": [{"top_eV": 1.69, "neighbours_at_the_top_Å": "N 2.12, Si 2.15, O 2.20, Hf 2.80", "next_site_eV": 0.37, "neighbours_there_Å": "O 2.04, N 2.06, Hf 2.57, Si 3.03", "guest_moves_Å": 4.3, "film's_largest_move_Å": 0.5, "lesser_sites_passed": 3}, {"top_eV": 1.51, "neighbours_at_the_top_Å": "O 2.00, N 2.06, Hf 2.55", "next_site_eV": 0.37, "neighbours_there_Å": "N 2.00, N 2.15, O 2.52, Hf 2.54, Hf 2.60", "guest_moves_Å": 2.4, "film's_largest_move_Å": 1.9, "lesser_sites_passed": 3}, {"top_eV": 1.09, "neighbours_at_the_top_Å": "N 2.11, O 2.15, N 2.59, Hf 2.75, Hf 2.75", "next_site_eV": 0.16, "neighbours_there_Å": "N 1.99, O 2.09, Hf 2.72, Hf 2.95", "guest_moves_Å": 2.3, "film's_largest_move_Å": 0.6, "lesser_sites_passed": 2}, {"top_eV": 1.11, "neighbours_at_the_top_Å": "N 2.02, O 2.30", "next_site_eV": 0.37, "neighbours_there_Å": "N 2.03, O 2.10, O 2.62, Hf 2.85", "guest_moves_Å": 0.4, "film's_largest_move_Å": 1.9, "lesser_sites_passed": 2}, {"top_eV": 2.55, "neighbours_at_the_top_Å": "O 2.02, O 2.32, O 2.45, Hf 2.55, O 2.62, Hf 2.81", "next_site_eV": 1.67, "neighbours_there_Å": "O 2.02, O 2.09, Hf 2.59, Hf 2.72, Hf 2.92", "guest_moves_Å": 3.0, "film's_largest_move_Å": 0.5, "lesser_sites_passed": 1}, {"top_eV": 2.59, "neighbours_at_the_top_Å": "O 2.05, O 2.26, O 2.52, Hf 2.58, Hf 2.62", "next_site_eV": 2.1, "neighbours_there_Å": "O 2.00, O 2.07, Hf 2.61, N 2.63", "guest_moves_Å": 1.4, "film's_largest_move_Å": 0.7}], "film's_bonds_changed_at_the_end": {"broken": {"Hf–N": 2, "Hf–O": 4, "Si–O": 1}, "made": {"Hf–N": 2, "Hf–O": 2, "Si–O": 1}}, "lasting_change_in_the_film_eV": 0.62}}}, "doubts": ["Some of these results are doubtful; see the notes after them."], "notes_on_the_results": {"doubts": ["In cell 2 the guest leaves the film damaged, so a lower way probably exists, which may be a collective one."]}, "run_times": ["further relaxations at one charge, in r²SCAN at the searches' cutoff, in our DFT code, 2 runs (111 atoms): 105 to 116 s each on one H100.", "a stretch of the search for hops, in r²SCAN at the searches' cutoff, in our DFT code, 6 runs (111 atoms): 421 to 993 s each on one H100.", "searches for saddles and their ends with a learned potential, and not DFT, 6 runs (111 atoms): 279 to 607 s each on one shared H100.", "saddles from proposed paths, in r²SCAN at the searches' cutoff, in our DFT code, 3 runs (111 atoms): 61 to 189 s each on one H100.", "bands that could complete a lower chain, in r²SCAN at the searches' cutoff, in our DFT code, 3 runs (111 atoms): 37 to 50 s each on one H100.", "single points in r²SCAN, with the search for lower states, in our DFT code, 8 runs (110 to 111 atoms): 93 to 980 s each on 8 vCPUs (AMD EPYC 9755).", "single points in r²SCAN, then r²SCAN+rVV10, then PBEsol, with the search for lower states, in our DFT code, 6 runs (111 atoms): 285 to 545 s each on 8 vCPUs (AMD EPYC 9755).", "single points in HSE06, then DD-PBE0, with the search for lower states, in our DFT code, 6 runs (111 atoms): 39 to 70 s each on one H100.", "relaxations of the film with the guest taken out, in r²SCAN at the searches' cutoff, in our DFT code, 3 runs (110 atoms): 178 to 421 s each on 4 vCPUs (AMD EPYC 9755)."]}